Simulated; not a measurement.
{"series": "Capture at the levels of Bi_Ge–C_Ge in germanium", "what_changes": "the charge", "about": "These values are gathered from the members' own records, and the series may have further members that aren't given here. A pair of members is compared in the methods that have both. The methods disagree on it if two put it in opposite orders, each by more than any stated margin, and it's otherwise too close to tell if one is within that margin. Signs are counted likewise. A percentage is null where the mean size is within the margin. Agreement between methods doesn't show that they're right.", "quantities": [{"quantity": "the level above the valence band, in eV", "methods_and_checks": ["DFT, in supercells of 120 to 224 sites, with the screened hybrid HSE06, r²SCAN with 1/ε∞ of exact exchange (DD-r²SCAN), the middle-range hybrid HISS and plain r²SCAN. Each has its own band edges and its own curves, along the line between the two charges' minima. A small v is a vacancy. HSE06's levels passed their lab check, missing 55 measured ones, mostly in Si, Ge and GaN, by 0.13 eV on average (10% of the gap), while HISS's and r²SCAN's failed it. HSE06's differences within a host missed by 0.14 eV, nearly their own mean size, its only three in oxides were about 0.4 eV too shallow, and no gate oxide or silicon nitride was checked."], "members": [{"member": "(+1/0)", "HSE06": 0.46, "DD-r²SCAN": 0.34, "HISS": 0.58, "r²SCAN": 0.21}, {"member": "(0/-1)", "note": "It's outside the gap in r²SCAN.", "HSE06": 0.67, "DD-r²SCAN": 0.62, "HISS": 0.91, "r²SCAN": 0.45}], "agreement": {"margin": 0.03, "all methods": {"on_each_member's_sign": {"agree": 2, "disagree": 0}, "on_each_pair's_order": {"disagree": 0}}, "DD-r²SCAN against HSE06": {"on_each_member's_sign": {"agree": 2, "disagree": 0}, "on_each_pair's_order": {"disagree": 0}, "mean_difference": -0.085, "mean_absolute_difference_as_percent_of_the_mean_size": 15.0, "mean_absolute_difference_in_changes_between_members_as_percent_of_their_mean_size": 33.3}, "HISS against HSE06": {"on_each_member's_sign": {"agree": 2, "disagree": 0}, "on_each_pair's_order": {"disagree": 0}, "mean_difference": 0.18, "mean_absolute_difference_as_percent_of_the_mean_size": 31.9, "mean_absolute_difference_in_changes_between_members_as_percent_of_their_mean_size": 57.1}, "r²SCAN against HSE06": {"on_each_member's_sign": {"agree": 2, "disagree": 0}, "on_each_pair's_order": {"disagree": 0}, "mean_difference": -0.235, "mean_absolute_difference_as_percent_of_the_mean_size": 41.6, "mean_absolute_difference_in_changes_between_members_as_percent_of_their_mean_size": 14.3}}}, {"quantity": "the mean of the two charges' relaxation energies, in eV", "methods_and_checks": ["DFT, in supercells of 120 to 224 sites, with the screened hybrid HSE06, r²SCAN with 1/ε∞ of exact exchange (DD-r²SCAN), the middle-range hybrid HISS and plain r²SCAN. Each has its own band edges and its own curves, along the line between the two charges' minima. A small v is a vacancy. These missed their lab check: 20 in HSE06, mostly in GaN, were too large by 0.17 eV on average (53% of their mean), as an offset and not a factor, though changes within a host were good to 28%."], "members": [{"member": "(+1/0)", "note": "HSE06's, DD-r²SCAN's, HISS's and r²SCAN's rest on an extended curve."}, {"member": "(0/-1)", "note": "DD-r²SCAN's and r²SCAN's rest on an extended curve."}]}, {"quantity": "the classical barrier to capturing an electron, in eV, where the level is in the gap and the curves give one under 2.5", "methods_and_checks": ["DFT, in supercells of 120 to 224 sites, with the screened hybrid HSE06, r²SCAN with 1/ε∞ of exact exchange (DD-r²SCAN), the middle-range hybrid HISS and plain r²SCAN. Each has its own band edges and its own curves, along the line between the two charges' minima. A small v is a vacancy. These missed their lab check: half of 16 in HSE06 were 0.12 to 2.3 eV where the measured activation energy is under 0.09, so a high one doesn't show that the real capture is slow."], "members": [{"member": "(+1/0)", "note": "HSE06's, DD-r²SCAN's, HISS's and r²SCAN's rest on an extended curve.", "r²SCAN": 0.02}, {"member": "(0/-1)", "note": "HSE06's, DD-r²SCAN's and HISS's rest on an extended curve.", "HSE06": 0.0, "DD-r²SCAN": 0.0, "HISS": 0.0}]}, {"quantity": "the classical barrier to capturing a hole, in eV, where the level is in the gap and the curves give one under 2.5", "methods_and_checks": ["DFT, in supercells of 120 to 224 sites, with the screened hybrid HSE06, r²SCAN with 1/ε∞ of exact exchange (DD-r²SCAN), the middle-range hybrid HISS and plain r²SCAN. Each has its own band edges and its own curves, along the line between the two charges' minima. A small v is a vacancy. These missed their lab check: half of 16 in HSE06 were 0.12 to 2.3 eV where the measured activation energy is under 0.09, so a high one doesn't show that the real capture is slow."], "members": [{"member": "(+1/0)", "note": "HSE06's, DD-r²SCAN's and HISS's rest on an extended curve.", "HSE06": 0.01, "DD-r²SCAN": 0.0, "HISS": 0.0, "r²SCAN": 0.0}, {"member": "(0/-1)", "note": "HSE06's, DD-r²SCAN's and HISS's rest on an extended curve."}]}]}